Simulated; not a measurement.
{"formula": "ZrTaZn4", "space_group": "F-43m", "property": "Bader charges", "method": {"name": "r²SCAN, with Bader's analysis of the density", "program": "our DFT code", "known_error": "In our tests on over 100 crystals, our DFT code's and VASP's mean charges of an element differed by 0.01 e in the median, and by about 0.3 e at most, in perchlorates, where our DFT code's match a calculation with all the electrons."}, "notes": ["Sites are numbered by element in the order of the structure's list, and are given only where an element's atoms differ by 0.05 e or more.", "A range is over the atoms of one site, which the magnetic order or its distortion makes unlike.", "A Bader charge is not an oxidation state: in a salt it's usually smaller, and in an alloy it also counts how the atoms share the space.", "Our own script averages the atoms' charges, and gives any maximum of the density on a bond between two like atoms of a non-metal or metalloid to those atoms.", "Electrons between the atoms, as in an electride, count as an atom's unless the density has a maximum there.", "The values leave out spin–orbit coupling.", "The remaining notes are on the crystal's structure and ground state.", "The magnetic orders were compared without spin–orbit coupling, which is strong on Ta, and can change which is lowest.", "r²SCAN can give a metal moments that are too large, or that the real one lacks, and can choose the wrong order."], "caution": "The crystal's structure or ground state is in some doubt; see the notes after the results.", "values": {"mean_charges_e": {"Zr": 1.31, "Ta": 0.38, "Zn": -0.42}, "charges_of_unlike_sites_e": {"Zn": {"from": -0.48, "to": -0.4}}, "mean_basin_volumes_Å3": {"Zr": 15.1, "Ta": 19.4, "Zn": 14.7}}, "structure": {"cell": {"a": 7.197}, "sites": [["Zr", "4a", 0, 0, 0], ["Ta", "4c", 0.25, 0.25, 0.25], ["Zn", "16e", 0.6245, 0.6245, 0.6245]], "relaxed_in": "r²SCAN", "starting_structure": "a calculated one from the Alexandria database"}, "ground_state": {"method": "r²SCAN", "program": "our DFT code", "energy_above_hull_meV_per_atom": 44, "magnetic_order": "antiferromagnetic"}, "notes_on_the_results": {"notes": ["The remaining notes are on the crystal's structure and ground state.", "In its magnetic order, a distortion strains the crystal by up to 0.8% and shifts atoms by up to 0.02 Å, which is averaged out in the structure that is given."]}, "run_times": {"this_property": ["Our DFT code, r²SCAN single point with Bader charges (12 atoms, 500 k-points, spin-polarised): 35 s on 16 vCPUs (AMD EPYC)."]}}